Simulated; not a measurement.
{"formula": "Cs3NaPu2Br9", "space_group": "P-3m1", "property": "band gap", "method": {"name": "HSE06, without phonons or spin–orbit coupling", "program": "dft"}, "notes": ["HSE06 exaggerates a metal's splitting of the spins, and can make a half-metal of one that really has no such gap, or no moments.", "The calculation keeps the crystal's symmetry, so it could miss a gap that needs orbitals or charges to order, or atoms to pair.", "The remaining notes are on the crystal's structure and ground state.", "A partly filled 5f shell has several states in r²SCAN, and a calculation can end in one that is up to 0.1 eV per atom above the lowest, with another gap and another ranking of the magnetic orders. In our tests, r²SCAN's volumes for metals with moments on plutonium ran from 6% too small to 10% too large. In our tests, r²SCAN put plutonium's dihalides, Pu₂Cl₅ and Pu₂Br₅ 50 to 150 meV per atom below mixtures of the metal and the trihalide. That is doubtful, since a study of the phase diagram of Pu and PuCl₃ found no lower chloride (Los Alamos report LADC-5728).", "The ground state's moments on plutonium are the spins alone, without the orbital moments that spin–orbit coupling brings. The real moments on plutonium, and their order, may be quite different, and in many such metals they vanish.", "Without a U, r²SCAN+rVV10 can turn an insulating oxide or halide with moments into a metal.", "r²SCAN+rVV10 can give a metal moments that are too large, or that the real one lacks, and can choose the wrong order."], "caution": "Some of these results are doubtful; see the notes after them.", "values": {"band_gap_eV": 0.0, "gap_of_one_spin_eV": 5.54}, "structure": {"cell": {"a": 8.114, "c": 9.965}, "sites": [["Cs", "1a", 0, 0, 0], ["Cs", "2d", "1/3", "2/3", 0.3459], ["Na", "1b", 0, 0, 0.5], ["Pu", "2d", "1/3", "2/3", 0.8223], ["Br", "3e", 0.5, 0, 0], ["Br", "6i", 0.1633, 0.8367, 0.6667]], "relaxed_in": "r²SCAN+rVV10", "starting_structure": "a calculated one from the Alexandria database"}, "ground_state": {"method": "r²SCAN+rVV10", "program": "dft", "energy_above_hull_meV_per_atom": 0, "band_gap_eV": 0.0, "band_gap_with_spin_orbit_eV": 0.0, "magnetic_order": "ferromagnetic", "kind_of_order_is_decided_in_this_method": false}, "notes_on_the_results": {"notes": ["The bands touch, cross or nearly do, so any gap is under 0.05 eV.", "The band edges aren't followed once the gap has closed, so how far the bands overlap or have crossed is unknown.", "It is a half-metal in HSE06: the minority spin has a gap of 5.54 eV, with the Fermi level about 4.1 eV above the gap's lower edge.", "HSE06's state is the lower of two that were found with the d or f orbitals filled differently, by 1 meV per atom.", "In r²SCAN+rVV10 it is a half-metal too.", "The remaining notes are on the crystal's structure and ground state.", "The magnetic order is undecided, since the lowest states are too close to rank with confidence.", "A distortion to a lower symmetry strains the crystal by up to 0.4% and shifts atoms by up to 0.05 Å, which is averaged out in the structure that is given.", "The ground state's Fermi level lies about 0.2 eV above a gap of about 0.4 eV, with 1 electron between them for every 15 atoms. DFT can miss strong correlation in the 5f bands of plutonium, so the real states at the Fermi level may be quite different."], "on_the_method": {"known_error": "In our tests HSE06 and r²SCAN disagreed on which magnets are half-metals, as on Co₂MnSi and Co₂FeSi, and we have no test of one spin's gap against measurement."}}, "run_times": {"this_property": ["HSE06 single point with band energies, 2 runs (15 atoms, 36 k-points, bands at 5 k-points, spin-polarised): 14 min to 5.9 h each on 32 vCPUs (AMD EPYC).", "PBEsol+U single point, 3 runs (15 atoms, 6 k-points, spin-polarised): 16 to 63 s each on 4 vCPUs, summing to 2.3 min.", "PBEsol+U search for the lowest filling of the orbitals (15 atoms, 6 k-points, spin-polarised, light settings): 6.5 min on 4 vCPUs (AMD EPYC).", "HSE06 single point with band energies, with its SCF unconverged (15 atoms, 36 k-points, bands at 5 k-points, spin-polarised): 8.0 h on 32 vCPUs (AMD EPYC).", "Together these used 451 vCPU-hours."]}}